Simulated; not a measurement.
{"formula": "ZrTiN", "space_group": "C2/m", "property": "orbital make-up of the electronic states", "method": {"name": "r²SCAN, with Löwdin's projections of the states", "program": "our DFT code", "known_error": "In our tests on 61 crystals, our DFT code and VASP agreed within 0.05 eV on a centre and 1 point on a share nine times in ten, but another choice of orbitals often changes a share by 10 to 60% of itself, and typically moves a centre by 0.1 eV, or by 0.3 for an early metal's d and 0.7 for a metal's p."}, "notes": ["Our DFT code projects the states on free atoms' orbitals, made orthogonal by Löwdin's method, and our own script averages over energy, so counts and shares are approximate.", "A shell's centre is the mean energy of the middle 80% of its filled states, over all its element's atoms, and its marks are the means around their 10% and 90% points. Its count includes its share of the bonds, so a formally empty shell has one too.", "What a shell has below the lowest energy that is counted, as in the 2s bands of N, O and F, is left out, so its count can be short.", "Energies are from the Fermi level, and states are counted down to −12 eV. A shell may have gaps between its marks, so its centre is a mean and needn't be a level. Weight in a distant band can pull a mark far out, and the centre too.", "Densities of states are of both spins, and are converged to about 5%, except beside narrow peaks and in dips. Those at the Fermi level are averaged over about 0.1 eV, so beside a steep edge they take in its tail.", "The rest of the states lies in shells that aren't named, such as most elements' outer s, or in no orbital, as between the atoms. Most metals' empty p shells aren't projected on, so their neighbours' counts and shares take in part of that weight."], "caution": "The crystal's structure or ground state is in some doubt; see the notes after the results.", "values": {"filled_shells": {"Zr 4d": {"electrons_per_atom": 2.8, "centre_eV": -2.06, "lower_mark_eV": -5.5, "upper_mark_eV": -0.3}, "Ti 3d": {"electrons_per_atom": 2.6, "centre_eV": -1.96, "lower_mark_eV": -5.4, "upper_mark_eV": -0.2}, "N 2p": {"electrons_per_atom": 4.1, "centre_eV": -5.11, "lower_mark_eV": -6.1, "upper_mark_eV": -3.9}}, "states_at_the_fermi_level_per_eV_per_atom": 0.69, "mean_states_per_eV_per_atom_in_ranges_from_the_fermi_level": {"−1.5 to 0 eV": 0.81, "−0.3 to 0 eV": 0.77, "0 to 0.3 eV": 0.63, "0 to 1.5 eV": 0.5}, "shares_at_the_fermi_level_percent": {"Ti 3d": 48, "Zr 4d": 38, "N 2p": 4, "the rest": 10}, "states_at_the_fermi_level_per_eV_per_atom_of_its_element": {"Zr 4d": 0.79, "Ti 3d": 0.99, "N 2p": 0.076}}, "structure": {"cell": {"a": 11.296, "b": 3.152, "c": 5.405, "beta": 116.18}, "sites": [["Zr", "4i", 0.1202, 0, 0.303], ["Ti", "4i", 0.3601, 0, 0.1863], ["N", "4i", 0.2486, 0, 0.762]], "relaxed_in": "r²SCAN", "starting_structure": "a calculated one from the Alexandria database"}, "ground_state": {"method": "r²SCAN", "program": "our DFT code", "energy_above_hull_meV_per_atom": 61, "magnetic_order": "ferromagnetic", "kind_of_order_is_decided_in_this_method": false}, "notes_on_the_results": {"notes": ["Within 1.5 eV of the Fermi level the density of states, per eV and atom and averaged over about 0.1 eV, is highest (1.02) at −0.85 eV. It stays above half of that from −1.98 to +0.23 eV, which reaches beyond those 1.5 eV. Within 1.5 eV of the Fermi level it is lowest (0.30) at +0.50 eV.", "The remaining notes are on the crystal's structure and ground state.", "The magnetic order is undecided, since the lowest states are too close to rank with confidence. DFT often gives a metal weak moments that the real one lacks, so this one's may not be real."]}, "run_times": {"this_property": ["Our DFT code, r²SCAN single point with density of states (6 atoms, 1,152 k-points, 6,776-point k-mesh for the density of states, spin-polarised): 80 s on 16 vCPUs (AMD EPYC)."]}}